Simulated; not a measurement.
{"material": "monolayer GeSe on Ta₂Se", "family": "contacts to monolayer semiconductors", "design": {"channel": "GeSe", "contact": "Ta2Se", "face": null}, "system": "monolayer GeSe on Ta₂Se", "channel": "GeSe", "contact": "Ta₂Se", "contact_structure": "tetragonal", "contact_face": "(001)", "method": "One unstrained sheet on a slab of the contact, relaxed in r²SCAN+rVV10 by our DFT code, with 0.1 eV of Gaussian smearing, from a structure that the learned potential PET-MAD had chosen and relaxed. The free sheet's HSE06 band edges, with spin–orbit shifts from r²SCAN in VASP, are placed by the electrostatic potential at the sheet's innermost atoms. The values are the cells' weighted mean.", "check_against_measurements": {"summary": "Against published spectra of 18 monolayers on clean conductors (such as those of Bruix et al.), hole barriers were 0.20 eV off (root mean square, and 0.64 at worst), and the change from one channel to another 0.13 eV off, while three monolayer transistors' electron barriers (Xing et al. and Liu et al.) were 0.16 to 0.63 eV under the calculated ones. The change from one contact to another is much less sure: in those spectra it was 0.23 eV off, no better than predicting no change (0.20), and in devices, mostly of thicker flakes that were calculated as one sheet, it was 0.34 eV off against 0.42, a gain that rests on one laboratory's series, with only 5 of 14 large calculated changes measured at half their size or more. One more measured contact gave no result, as its relaxation didn't settle. A later comparison, with one spectrum each of MoSSe, WSSe, PtTe₂, phosphorene, arsenene and PbI₂ (such as that of Sakano et al.), was worse: their hole barriers were 0.38 eV off (0.73 for phosphorene), and a change of channel 0.41 eV, against 0.73 for predicting none. Beyond those, only the dichalcogenides of Mo and W, PtSe₂, InSe and GaSe were compared. The other properties, the metallic compounds and most of the other contacts weren't.", "properties": {"electron barrier": {"bar": "missed, with an error of 0.23 eV in a change of contact in spectra, against 0.20 for predicting no change, though it met the bar in devices and, over all the spectra, for a change of channel", "least_change_taken_as_resolved": "0.45 eV"}, "hole barrier": {"bar": "missed, with an error of 0.23 eV in a change of contact in spectra, against 0.20 for predicting no change, though it met the bar in devices and, over all the spectra, for a change of channel", "least_change_taken_as_resolved": "0.45 eV"}}, "failed": {"a barrier's change between two contacts, against spectra": "an error in a change of 0.23 eV, against a bar of 0.40 and 0.20 for predicting no change, though it beat that against devices"}}, "limits": "This is an ideal, clean and static contact to an undoped sheet, unlike a metal that is evaporated straight onto one. The free sheet's edges are moved rigidly, which leaves out the contact's screening of the gap and the mixing of their states. Barriers read from transistors can be far lower. Only pure Fe, Co and Ni have spin, and no charge density wave is looked for, though a contact's free top layer can relax into one. The sheet can shift one thin slab's work function by up to about 0.3 eV.", "definitions": "The electron barrier is the sheet's conduction edge less the Fermi level, and the hole barrier the Fermi level less its valence edge. The spacing is between the two facing planes of atoms. The work of separation parts the two without letting either relax.", "free_sheet": {"structure": "puckered", "lattice_A": [3.768, 4.628], "ionisation_energy_eV": 5.114, "electron_affinity_eV": 3.244}, "values": {"electron_barrier_eV": 0.664, "hole_barrier_eV": 1.206, "work_function_of_slab_underside_eV": 3.78, "vacuum_level_change_on_adding_sheet_eV": 0.176, "rigid_work_of_separation_J_per_m2": 0.37, "spacing_between_outer_planes_A": 3.263}, "cells": [{"contact_thickness": "1 layer", "contact_strains": [-0.011, -0.0284], "area_A2": 87.2, "weight": 0.395, "values": {"electron_barrier_eV": 0.625, "hole_barrier_eV": 1.246, "work_function_of_slab_underside_eV": 3.711, "vacuum_level_change_on_adding_sheet_eV": 0.207, "rigid_work_of_separation_J_per_m2": 0.382, "spacing_between_outer_planes_A": 3.246}, "largest_force_eV_per_A": 0.021, "structure_from_learned_potential": {"cell_A": [[0.0, 4.628, 0.0], [-18.842, 0.0, 0.0], [0.0, 0.0, 27.292]], "symbols": ["Ge", "Ge", "Se", "Se", "Ge", "Ge", "Se", "Se", "Ge", "Ge", "Se", "Se", "Ge", "Ge", "Se", "Se", "Ge", "Ge", "Se", "Se", "Se", "Se", "Se", "Se", "Se", "Se", "Se", "Se", "Ta", "Ta", "Ta", "Ta", "Ta", "Ta", "Ta", "Ta", "Ta", "Ta", "Ta", "Ta", "Ta", "Ta", "Ta", "Ta", "Ta", "Ta", "Ta", "Ta", "Ta", "Ta", "Ta", "Ta", "Ta", "Ta", "Ta", "Ta", "Ta", "Ta", "Ta", "Ta", "Se", "Se", "Se", "Se", "Se", "Se", "Se", "Se"], "positions_A": [[-23.07, 1.143, 17.486], [-21.158, 3.476, 20.1], [-23.031, 1.743, 19.942], [-21.16, 4.063, 17.615], [-19.25, 1.144, 17.482], [-17.408, 3.468, 20.164], [-19.282, 1.744, 19.939], [-17.359, 4.05, 17.686], [-15.463, 1.14, 17.595], [-13.635, 3.447, 20.285], [-15.522, 1.732, 20.043], [-13.601, 4.023, 17.813], [-11.735, 1.135, 17.68], [-9.843, 3.445, 20.292], [-11.738, 1.722, 20.127], [-9.872, 4.02, 17.82], [-8.011, 1.139, 17.607], [-6.068, 3.466, 20.173], [-7.951, 1.73, 20.054], [-6.119, 4.046, 17.696], [-2.354, 2.314, 14.353], [-0.0, 0.002, 14.349], [-7.065, 2.318, 14.354], [-4.707, 0.002, 14.349], [-11.774, 2.322, 14.347], [-9.418, 0.006, 14.347], [-16.484, 2.317, 14.354], [-14.13, 0.006, 14.347], [-2.354, 0.0, 13.093], [-0.0, 2.315, 13.092], [-7.064, 0.004, 13.093], [-4.708, 2.315, 13.093], [-11.775, 0.009, 13.091], [-9.418, 2.319, 13.093], [-16.486, 0.004, 13.093], [-14.131, 2.319, 13.093], [-2.354, 2.312, 11.449], [0.001, -0.001, 11.443], [-7.063, 2.314, 11.446], [-4.709, -0.0, 11.444], [-11.775, 2.316, 11.444], [-9.419, 0.002, 11.445], [-16.486, 2.314, 11.447], [-14.13, 0.002, 11.444], [-2.355, 0.0, 9.893], [0.0, 2.314, 9.893], [-7.066, 0.0, 9.893], [-4.71, 2.314, 9.893], [-11.776, 0.0, 9.893], [-9.421, 2.314, 9.893], [-16.486, 0.0, 9.893], [-14.131, 2.314, 9.893], [-2.355, 2.314, 8.251], [0.0, 0.0, 8.251], [-7.066, 2.314, 8.251], [-4.71, 0.0, 8.251], [-11.776, 2.314, 8.251], [-9.421, 0.0, 8.251], [-16.486, 2.314, 8.251], [-14.131, 0.0, 8.251], [-2.355, 0.0, 7.0], [0.0, 2.314, 7.0], [-7.066, 0.0, 7.0], [-4.71, 2.314, 7.0], [-11.776, 0.0, 7.0], [-9.421, 2.314, 7.0], [-16.486, 0.0, 7.0], [-14.131, 2.314, 7.0]]}, "structure_after_dft": {"cell_A": [[0.0, 4.628, 0.0], [-18.842, 0.0, 0.0], [0.0, 0.0, 27.292]], "symbols": ["Ge", "Ge", "Se", "Se", "Ge", "Ge", "Se", "Se", "Ge", "Ge", "Se", "Se", "Ge", "Ge", "Se", "Se", "Ge", "Ge", "Se", "Se", "Se", "Se", "Se", "Se", "Se", "Se", "Se", "Se", "Ta", "Ta", "Ta", "Ta", "Ta", "Ta", "Ta", "Ta", "Ta", "Ta", "Ta", "Ta", "Ta", "Ta", "Ta", "Ta", "Ta", "Ta", "Ta", "Ta", "Ta", "Ta", "Ta", "Ta", "Ta", "Ta", "Ta", "Ta", "Ta", "Ta", "Ta", "Ta", "Se", "Se", "Se", "Se", "Se", "Se", "Se", "Se"], "positions_A": [[-23.088, 1.196, 17.44], [-21.157, 3.527, 20.006], [-23.021, 1.778, 19.906], [-21.16, 4.117, 17.531], [-19.233, 1.199, 17.432], [-17.402, 3.49, 20.099], [-19.292, 1.781, 19.898], [-17.353, 4.071, 17.632], [-15.432, 1.137, 17.573], [-13.63, 3.424, 20.258], [-15.538, 1.729, 20.037], [-13.596, 3.989, 17.801], [-11.733, 1.101, 17.668], [-9.844, 3.42, 20.267], [-11.739, 1.694, 20.138], [-9.874, 3.984, 17.81], [-8.039, 1.132, 17.586], [-6.071, 3.484, 20.113], [-7.937, 1.725, 20.05], [-6.122, 4.064, 17.647], [-2.355, 2.292, 14.369], [-0.004, -0.017, 14.357], [-7.061, 2.313, 14.373], [-4.706, -0.015, 14.358], [-11.776, 2.331, 14.372], [-9.418, 0.011, 14.364], [-16.491, 2.31, 14.373], [-14.134, 0.009, 14.364], [-2.355, -0.018, 13.106], [-0.003, 2.301, 13.107], [-7.062, -0.0, 13.108], [-4.707, 2.302, 13.107], [-11.776, 0.014, 13.108], [-9.417, 2.322, 13.11], [-16.49, -0.003, 13.108], [-14.135, 2.321, 13.11], [-2.355, 2.307, 11.464], [-0.0, -0.004, 11.461], [-7.064, 2.313, 11.465], [-4.71, -0.004, 11.461], [-11.776, 2.319, 11.465], [-9.42, 0.003, 11.465], [-16.488, 2.312, 11.465], [-14.132, 0.003, 11.465], [-2.355, 0.0, 9.912], [0.0, 2.314, 9.912], [-7.066, 0.0, 9.912], [-4.71, 2.314, 9.912], [-11.776, 0.0, 9.912], [-9.421, 2.314, 9.912], [-16.486, 0.0, 9.912], [-14.131, 2.314, 9.912], [-2.355, 2.314, 8.271], [0.0, 0.0, 8.271], [-7.066, 2.314, 8.271], [-4.71, 0.0, 8.271], [-11.776, 2.314, 8.271], [-9.421, 0.0, 8.271], [-16.486, 2.314, 8.271], [-14.131, 0.0, 8.271], [-2.355, 0.0, 7.011], [0.0, 2.314, 7.011], [-7.066, 0.0, 7.011], [-4.71, 2.314, 7.011], [-11.776, 0.0, 7.011], [-9.421, 2.314, 7.011], [-16.486, 0.0, 7.011], [-14.131, 2.314, 7.011]]}}, {"contact_thickness": "1 layer", "contact_strains": [0.043, -0.0173], "area_A2": 104.64, "weight": 0.605, "values": {"electron_barrier_eV": 0.69, "hole_barrier_eV": 1.18, "work_function_of_slab_underside_eV": 3.825, "vacuum_level_change_on_adding_sheet_eV": 0.155, "rigid_work_of_separation_J_per_m2": 0.361, "spacing_between_outer_planes_A": 3.275}, "largest_force_eV_per_A": 0.016, "structure_from_learned_potential": {"cell_A": [[-7.537, 0.0, 0.0], [-3.768, -13.884, 0.0], [0.0, 0.0, 27.005]], "symbols": ["Ge", "Ge", "Se", "Se", "Ge", "Ge", "Se", "Se", "Ge", "Ge", "Se", "Se", "Ge", "Ge", "Se", "Se", "Ge", "Ge", "Se", "Se", "Ge", "Ge", "Se", "Se", "Se", "Se", "Se", "Se", "Se", "Se", "Se", "Se", "Se", "Ta", "Ta", "Ta", "Ta", "Ta", "Ta", "Ta", "Ta", "Ta", "Ta", "Ta", "Ta", "Ta", "Ta", "Ta", "Ta", "Ta", "Ta", "Ta", "Ta", "Ta", "Ta", "Ta", "Ta", "Ta", "Ta", "Ta", "Ta", "Ta", "Ta", "Ta", "Ta", "Ta", "Ta", "Ta", "Ta", "Se", "Se", "Se", "Se", "Se", "Se", "Se", "Se", "Se"], "positions_A": [[-13.364, -13.07, 17.292], [-11.481, -10.694, 19.918], [-13.365, -12.422, 19.721], [-11.463, -10.117, 17.445], [-13.339, -8.371, 17.304], [-11.459, -6.095, 19.972], [-13.351, -7.818, 19.763], [-11.466, -5.459, 17.511], [-9.612, -13.045, 17.327], [-7.703, -10.681, 19.871], [-9.587, -12.416, 19.761], [-7.7, -10.102, 17.384], [-9.591, -8.372, 17.295], [-7.696, -6.086, 19.957], [-9.574, -7.819, 19.767], [-7.687, -5.471, 17.493], [-9.573, -3.74, 17.361], [-7.719, -1.436, 20.004], [-9.59, -3.173, 19.823], [-7.71, -0.913, 17.512], [-5.813, -3.717, 17.431], [-3.933, -1.431, 19.983], [-5.82, -3.164, 19.888], [-3.963, -0.896, 17.486], [-5.861, -3.081, 14.114], [-2.922, -1.539, 14.109], [-0.001, 0.011, 14.107], [-7.118, -7.704, 14.12], [-4.187, -6.171, 14.098], [-1.266, -4.62, 14.11], [-8.372, -12.339, 14.121], [-5.441, -10.794, 14.115], [-2.512, -9.249, 14.106], [-8.16, -2.311, 12.913], [-5.23, -0.768, 12.915], [-6.073, -13.104, 12.91], [-1.882, -6.938, 12.911], [-6.489, -5.395, 12.916], [-3.565, -3.849, 12.913], [-10.674, -11.564, 12.913], [-7.742, -10.024, 12.914], [-4.816, -8.484, 12.912], [-5.863, -3.086, 11.306], [-2.931, -1.544, 11.311], [0.0, 0.0, 11.308], [-7.12, -7.713, 11.311], [-4.189, -6.17, 11.307], [-1.257, -4.628, 11.308], [-8.374, -12.342, 11.311], [-5.444, -10.798, 11.313], [-2.512, -9.256, 11.305], [-8.165, -2.314, 9.788], [-5.234, -0.771, 9.788], [-6.071, -13.112, 9.788], [-1.884, -6.942, 9.788], [-6.49, -5.399, 9.788], [-3.559, -3.857, 9.788], [-10.677, -11.57, 9.788], [-7.746, -10.027, 9.788], [-4.815, -8.484, 9.788], [-5.862, -3.085, 8.192], [-2.931, -1.543, 8.192], [0.0, 0.0, 8.192], [-7.118, -7.713, 8.192], [-4.187, -6.17, 8.192], [-1.256, -4.628, 8.192], [-8.374, -12.341, 8.192], [-5.443, -10.798, 8.192], [-2.512, -9.256, 8.192], [-8.165, -2.314, 7.0], [-5.234, -0.771, 7.0], [-6.071, -13.112, 7.0], [-1.884, -6.942, 7.0], [-6.49, -5.399, 7.0], [-3.559, -3.857, 7.0], [-10.677, -11.57, 7.0], [-7.746, -10.027, 7.0], [-4.815, -8.484, 7.0]]}, "structure_after_dft": {"cell_A": [[-7.537, 0.0, 0.0], [-3.768, -13.884, 0.0], [0.0, 0.0, 27.005]], "symbols": ["Ge", "Ge", "Se", "Se", "Ge", "Ge", "Se", "Se", "Ge", "Ge", "Se", "Se", "Ge", "Ge", "Se", "Se", "Ge", "Ge", "Se", "Se", "Ge", "Ge", "Se", "Se", "Se", "Se", "Se", "Se", "Se", "Se", "Se", "Se", "Se", "Ta", "Ta", "Ta", "Ta", "Ta", "Ta", "Ta", "Ta", "Ta", "Ta", "Ta", "Ta", "Ta", "Ta", "Ta", "Ta", "Ta", "Ta", "Ta", "Ta", "Ta", "Ta", "Ta", "Ta", "Ta", "Ta", "Ta", "Ta", "Ta", "Ta", "Ta", "Ta", "Ta", "Ta", "Ta", "Ta", "Se", "Se", "Se", "Se", "Se", "Se", "Se", "Se", "Se"], "positions_A": [[-13.374, -13.101, 17.233], [-11.477, -10.685, 19.872], [-13.365, -12.404, 19.666], [-11.438, -10.104, 17.419], [-13.314, -8.36, 17.276], [-11.459, -6.116, 19.99], [-13.35, -7.829, 19.762], [-11.465, -5.46, 17.556], [-9.633, -13.058, 17.312], [-7.695, -10.668, 19.798], [-9.586, -12.401, 19.75], [-7.692, -10.083, 17.327], [-9.579, -8.336, 17.292], [-7.69, -6.1, 19.95], [-9.569, -7.832, 19.785], [-7.69, -5.47, 17.504], [-9.586, -3.735, 17.386], [-7.726, -1.426, 19.992], [-9.6, -3.162, 19.858], [-7.719, -0.94, 17.508], [-5.813, -3.723, 17.458], [-3.94, -1.42, 19.975], [-5.829, -3.152, 19.928], [-3.978, -0.905, 17.485], [-5.861, -3.08, 14.128], [-2.918, -1.552, 14.124], [0.011, 0.003, 14.116], [-7.134, -7.704, 14.126], [-4.195, -6.174, 14.119], [-1.261, -4.626, 14.121], [-8.365, -12.345, 14.124], [-5.442, -10.794, 14.122], [-2.518, -9.26, 14.114], [-8.158, -2.315, 12.919], [-5.225, -0.773, 12.92], [-6.065, -13.112, 12.924], [-1.892, -6.938, 12.92], [-6.495, -5.398, 12.924], [-3.563, -3.854, 12.919], [-10.674, -11.569, 12.921], [-7.747, -10.026, 12.923], [-4.821, -8.484, 12.919], [-5.862, -3.086, 11.31], [-2.928, -1.541, 11.311], [0.002, 0.002, 11.309], [-7.122, -7.714, 11.312], [-4.19, -6.171, 11.309], [-1.257, -4.628, 11.31], [-8.372, -12.34, 11.311], [-5.443, -10.798, 11.312], [-2.512, -9.256, 11.308], [-8.165, -2.314, 9.804], [-5.234, -0.771, 9.804], [-6.071, -13.112, 9.804], [-1.884, -6.942, 9.804], [-6.49, -5.399, 9.804], [-3.559, -3.857, 9.804], [-10.677, -11.57, 9.804], [-7.746, -10.027, 9.804], [-4.815, -8.484, 9.804], [-5.862, -3.085, 8.196], [-2.931, -1.543, 8.196], [0.0, 0.0, 8.196], [-7.118, -7.713, 8.196], [-4.187, -6.17, 8.196], [-1.256, -4.628, 8.196], [-8.374, -12.341, 8.196], [-5.443, -10.798, 8.196], [-2.512, -9.256, 8.196], [-8.165, -2.314, 6.991], [-5.234, -0.771, 6.991], [-6.071, -13.112, 6.991], [-1.884, -6.942, 6.991], [-6.49, -5.399, 6.991], [-3.559, -3.857, 6.991], [-10.677, -11.57, 6.991], [-7.746, -10.027, 6.991], [-4.815, -8.484, 6.991]]}}], "run_times": ["starting structure from the learned potential PET-MAD, 2 runs (68 to 78 atoms): 32 to 52 s each on 16 vCPUs (AMD EPYC, Intel Xeon).", "r²SCAN+rVV10 relaxation in our DFT code, 2 runs (68 to 78 atoms): 430 to 1,072 s each on 16 vCPUs (AMD EPYC, Intel Xeon).", "r²SCAN+rVV10 single point in our DFT code, 2 runs (68 to 78 atoms): 72 s each on 60 vCPUs (AMD EPYC).", "r²SCAN+rVV10 single points on the whole and its two parts in our DFT code, 2 runs (68 to 78 atoms): 142 to 161 s each on 16 vCPUs (AMD EPYC)."]}